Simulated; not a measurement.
{"formula": "Cs2LiPaSe4", "space_group": "P2/m", "property": "band gap", "method": {"name": "HSE06, without phonons or spin–orbit coupling, but for the values that name the coupling", "program": "dft", "known_error": "In our three tests on gaps that end in an empty f level, HSE06 without spin–orbit coupling lay 0 to 1.1 eV above the measured optical gap."}, "notes": ["The change that spin–orbit coupling makes to the gap is from HSE06 made self-consistent with it.", "Coordinates of k are in the reciprocal axes of the conventional cell.", "The remaining notes are on the crystal's structure and ground state.", "Few compounds of Pa have been made, so a missing competing phase is likelier than usual."], "structure": {"cell": {"a": 7.059, "b": 4.309, "c": 8.594, "beta": 106.63}, "sites": [["Cs", "1a", 0, 0, 0], ["Cs", "1e", 0.5, 0.5, 0], ["Li", "1f", 0, 0.5, 0.5], ["Pa", "1g", 0.5, 0, 0.5], ["Se", "2m", 0.2483, 0, 0.6827], ["Se", "2n", 0.2776, 0.5, 0.3186]], "relaxed_in": "r²SCAN+rVV10", "starting_structure": "a calculated one from the Alexandria database"}, "values": {"band_gap_eV": 2.24, "gap_type": "direct", "valence_top_at": "zone-boundary point k = (0.5, 0.5, 0)", "conduction_bottom_at": "zone-boundary point k = (0.5, 0.5, 0)", "least_direct_gap_eV": 2.24, "band_gap_with_spin_orbit_eV": 2.05, "least_direct_gap_with_spin_orbit_eV": 2.05}, "ground_state": {"method": "r²SCAN+rVV10", "program": "dft", "energy_above_hull_meV_per_atom": 31, "band_gap_eV": 1.44, "band_gap_with_spin_orbit_eV": 1.2, "magnetic_order": "none"}, "run_times": {"this_property": ["HSE06 single point with band energies, 2 runs (8 atoms): 48 s (18 k-points, bands at 1 k-point) and 88 s (72 k-points, bands at 6 k-points) on 16 vCPUs.", "HSE06+SOC single point with band energies (8 atoms, 18 k-points, bands at 1 k-point): 3.5 min on 16 vCPUs (Intel Xeon).", "Together these used 92 vCPU-minutes."]}}